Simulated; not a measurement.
{"formula": "C17H12F4O", "space_group": "P-1", "property": "refractive index and optical absorption", "method": {"name": "r²SCAN+rVV10 by independent particles, moved to HSE06's gap, without excitons, local fields, phonons or spin–orbit coupling", "program": "dft", "known_error": "In our tests on three crystals of molecules or rare-gas atoms the refractive index was 6 to 9% too high, partly because their relaxed cells are denser than the measured ones."}, "notes": ["Local fields, which are strong in a molecule or a molecular ion, would lower the index most along its bonds, and can halve the birefringence, though they hardly changed a carbonate's.", "The onsets rest on HSE06's gap, which is too narrow in such crystals, and leave out excitons, which lower a real edge and so take back much of that error, or reverse it. In our two tests, that gap lay 0.3 and 0.4 eV above the measured edge of absorption.", "Coordinates of k are in the reciprocal axes of the conventional cell.", "The remaining notes are on the crystal's structure and ground state.", "In a crystal of molecules, the gap in r²SCAN+rVV10 was typically 35 to 45% narrower than by G₀W₀ in our tests."], "caution": "Some of these results are doubtful; see the notes after them.", "structure": {"cell": {"a": 7.546, "b": 8.445, "c": 11.033, "alpha": 98.39, "beta": 109.24, "gamma": 91.38}, "sites": [["C", "2i", 0.0512, 0.2751, 0.0632], ["C", "2i", 0.0994, 0.1127, 0.6522], ["C", "2i", 0.1119, 0.3183, 0.9653], ["C", "2i", 0.1154, 0.3608, 0.1881], ["C", "2i", 0.1312, 0.265, 0.601], ["C", "2i", 0.1621, 0.134, 0.7985], ["C", "2i", 0.2404, 0.4523, -0.0012], ["C", "2i", 0.245, 0.495, 0.2227], ["C", "2i", 0.3035, 0.5385, 0.1232], ["C", "2i", 0.3102, 0.5839, 0.3489], ["C", "2i", 0.3597, 0.7149, 0.6795], ["C", "2i", 0.3637, 0.0324, 0.259], ["C", "2i", 0.3677, 0.6611, 0.4576], ["C", "2i", 0.4244, 0.8045, 0.8036], ["C", "2i", 0.4266, 0.1219, 0.3831], ["C", "2i", 0.4334, 0.7512, 0.5844], ["C", "2i", 0.4383, 0.0691, 0.1656], ["H", "2i", 0.0498, 0.9307, 0.3868], ["H", "2i", 0.0571, 0.362, 0.6346], ["H", "2i", 0.0794, 0.2457, 0.4948], ["H", "2i", 0.1507, 0.0204, 0.8326], ["H", "2i", 0.1767, 0.016, 0.6208], ["H", "2i", 0.2811, 0.304, 0.634], ["H", "2i", 0.2528, 0.6164, 0.655], ["H", "2i", 0.2564, 0.9342, 0.2347], ["H", "2i", 0.3068, 0.1874, 0.8428], ["H", "2i", 0.3687, 0.0954, 0.4563], ["H", "2i", 0.3672, 0.7753, 0.8764], ["H", "2i", 0.3884, -0.001, 0.0687], ["O", "2i", 0.0382, 0.2411, 0.8419], ["F", "2i", 0.0497, 0.3141, 0.2767], ["F", "2i", 0.0756, 0.8502, 0.9655], ["F", "2i", 0.2953, 0.5028, 0.9063], ["F", "2i", 0.4179, 0.6709, 0.1476]], "relaxed_in": "r²SCAN+rVV10", "starting_structure": "a measured one from the Crystallography Open Database"}, "values": {"refractive_index_at_long_wavelengths": 1.82, "electronic_permittivity": 3.38, "refractive_index_at_589_nm": 1.91, "refractive_index_at_589_nm_by_polarisation": {"at 45° from a": 1.51, "another way at 45° from a": 1.82, "at 37° from c": 2.39}, "birefringence_at_long_wavelengths": 0.681, "birefringence_at_589_nm": 0.873, "abbe_number": 10, "onset_of_direct_absorption_at_1_per_μm_eV": 3.52, "onset_above_band_gap_eV": 0.05, "onset_of_direct_absorption_at_10_per_μm_eV": 3.53, "direct_absorption_at_589_nm_per_μm": 0, "efficiency_of_an_ideal_solar_cell_0.5_μm_thick_by_direct_absorption_percent": 1.2}, "ground_state": {"method": "r²SCAN+rVV10", "program": "dft", "energy_above_hull_meV_per_atom": 318, "magnetic_order": "none"}, "notes_on_the_results": {"notes": ["Every transition is moved up by 0.66 eV, which makes the least direct gap 3.52 eV, as in HSE06. The band gap in HSE06 is 3.47 eV, and without phonons nothing is absorbed between the two.", "The transition across r²SCAN+rVV10's least direct gap, at a point near k = (0.5, 0.08, −0.08), is allowed: its Kane energy 2|p|²/m is 2.30 eV, as a mean over polarisations. Another strong transition lies only 0.07 eV higher, and isn't counted.", "Some polarisation reaches 1 per μm at 3.52 eV, and each has done so by 4.69 eV. But they don't all reach it at once until 4.85 eV.", "Up to 11 eV, the mean ε₂, smoothed by 0.1 eV, has 5 peaks, of which the lowest in energy and the most prominent are 6.4 at 3.9 eV, 1.7 at 5.1 eV, 3.5 at 6.1 eV and 2.5 at 7.7 eV.", "The mean indices, the absorption, its onsets and the efficiency are from n and k averaged over the three principal polarisations, whose permittivities are the eigenvalues of the complex tensor. The electronic permittivity is the mean of those eigenvalues in the static limit, and so needn't be the mean index squared.", "At photon energies where a polarisation has a negative ε₁ and an ε₂ under 0.05, it reflects light and hardly absorbs it, so its k counts as zero in the absorption, the onsets and the efficiency.", "The remaining notes are on the crystal's structure and ground state.", "Its volume ends 6% smaller than in the measured structure from which it began. The calculation leaves out thermal and zero-point expansion."]}, "run_times": {"this_property": ["HSE06 single point with band energies (68 atoms, 18 k-points, bands at 8 k-points): 84 s on 32 vCPUs (Intel Xeon).", "r²SCAN+rVV10 single point with independent-particle optics (68 atoms, 32 k-points, 8-point k-mesh for the optics, 275 bands, k·p interpolation between the k-points): 64 s on 16 vCPUs (Intel Xeon).", "r²SCAN+rVV10 single point with independent-particle optics (68 atoms, 32 k-points, 1 k-point for the optics, 94 empty bands): 30 s on 16 vCPUs (AMD EPYC).", "Together these used 70 vCPU-minutes."]}}